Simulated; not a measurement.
{"material": "RuAl(110) on C-ended MoC(0001) (tungsten carbide structure)", "family": "metal films on conducting carbides and nitrides", "design": {"metal": "RuAl(110)", "substrate": "MoC(0001):C"}, "interface": "RuAl(110) on C-ended MoC(0001) (tungsten carbide structure)", "metal_structure": "caesium chloride", "model": "A clean film on a clean face, at 0 K. It is strained to a common cell with at least six of its atoms to a layer, and never to a smaller one or a multiple of that, even where the two lattices match, so it usually meets the face at many different sites. The work of adhesion is the work to part them, or twice the metal's surface energy if that is less. The contact angle follows from it by the Young–Dupré equation.", "method": "r²SCAN+rVV10 with PAW at 450 eV, in the DFT code. The learned potential PET-MAD searched for the face's reconstruction and the film's placing, and DFT relaxed the lowest that it found, with the ceramic's lower half held and the film's outer layers rigid. There is no dipole correction. Each material's crystal and surface energy, and an insulator's band edges, were calculated once beforehand, and aren't among this design's timed runs.", "check_against_measurements": {"summary": "The work of adhesion was compared with published wetting, mostly read at second hand (Samsonov 1980, Xiao 1996, Nicholas 1998, Frage 2002, and others). Nearly all is of liquid drops, whose works were divided by 0.78, the median ratio of the liquids' measured tensions to the calculated surface energies. Only six pairs on these crystals were scored, too few for a verdict. Changes between Ag, Cu, Co and Ni on TiN were 0.89 J/m² off, against 1.68 for predicting none. The one change of substrate was 2.7 J/m² off, against a single doubtful angle for Co on ZrN, so the least change is supported only for a change of metal. On TiN and TiC, Ag, Cu, Co and Sn came out 0.5 to 1.2 J/m² too high. Pairs that reacted in the laboratory or were disputed were left out, though some are allowed here, such as Co on TiC. The angle was not scored, and the height is unchecked. Those six are all on the rock salt structure. Two that were found later, Cu on Mo₂C and Ag on Ti₂SnC, were missed by 0.1 and 0.2 J/m². The second was calculated to wet fully, so its value is just twice silver's surface energy. The other structures are unchecked, as are films of Sb, Bi and compounds.", "properties": {"work of adhesion": {"bar": "missed, with an error in a change of 1.30 J/m² where at most 0.45 was allowed, on 4 independent changes where 8 were needed", "least_change_taken_as_resolved": "1.5 J/m²"}}}, "warnings": ["This face's ending names its highest atoms, or an ionic crystal's highest cation, which needn't make up its whole outer plane.", "The film is perfectly ordered, and none of its elements is let gather at a face. Its contact angle is only formal."], "work_of_adhesion_J_per_m2": 5.4, "work_to_part_J_per_m2": 5.9, "work_to_part_before_sides_relax_J_per_m2": 7.0, "work_to_part_by_PET_MAD_J_per_m2": 6.09, "given_back_as_sides_relax_J_per_m2": {"film": 0.25, "ceramic": 0.84}, "contact_angle_degrees": 0, "metal_surface_energy_J_per_m2": 2.7, "ceramic_surface_energy_mean_of_both_faces_J_per_m2": 5.04, "first_layer_above_highest_ceramic_atom_angstrom": 1.51, "first_layer_to_nearest_ceramic_atom": {"Al–Mo": {"least_angstrom": 2.96, "mean_angstrom": 3.14, "film_atoms": 6, "film_atoms_near_the_least": 6, "near_means_within_angstrom": 0.35}, "Al–C": {"least_angstrom": 1.95, "mean_angstrom": 2.01, "film_atoms": 6, "film_atoms_near_the_least": 6, "near_means_within_angstrom": 0.35}, "Ru–Mo": {"least_angstrom": 2.78, "mean_angstrom": 2.95, "film_atoms": 6, "film_atoms_near_the_least": 5, "near_means_within_angstrom": 0.35}, "Ru–C": {"least_angstrom": 1.88, "mean_angstrom": 1.96, "film_atoms": 6, "film_atoms_near_the_least": 6, "near_means_within_angstrom": 0.35}}, "in_the_top_angstrom_of_a_cell_of_the_bare_face": "1 C", "area_angstrom2": 73.1, "film_principal_strains": [-0.0038, -0.0239], "angle_as_laid_between_film_shortest_in_plane_bond_and_face_shortest_repeat_degrees": 19.1, "k_mesh": [5, 2, 1], "crystals": ["MoC is indexed in P-6m2, with a = 2.906 Å, c = 2.815 Å, as DFT relaxed it. It started from the Materials Project's entry mp-2305, which PET-MAD relaxed first.", "RuAl is indexed in Pm-3m, with a = 2.977 Å, as DFT relaxed it. It started from the Crystallography Open Database's entry 1527371, which PET-MAD relaxed first."], "structure_relaxed_by_PET_MAD": {"cell_angstrom": [[0.0, 5.033, 0.0], [-14.53, 0.0, 0.0], [0.0, 0.0, 25.885]], "elements": ["Mo", "Mo", "Mo", "Mo", "Mo", "Mo", "Mo", "Mo", "Mo", "Mo", "C", "C", "C", "C", "C", "C", "C", "C", "C", "C", "Mo", "Mo", "Mo", "Mo", "Mo", "Mo", "Mo", "Mo", "Mo", "Mo", "C", "C", "C", "C", "C", "C", "C", "C", "C", "C", "Mo", "Mo", "Mo", "Mo", "Mo", "Mo", "Mo", "Mo", "Mo", "Mo", "C", "C", "C", "C", "C", "C", "C", "C", "C", "C", "Al", "Al", "Al", "Al", "Al", "Al", "Ru", "Ru", "Ru", "Ru", "Ru", "Ru", "Al", "Al", "Al", "Al", "Al", "Al", "Ru", "Ru", "Ru", "Ru", "Ru", "Ru", "Al", "Al", "Al", "Al", "Al", "Al", "Ru", "Ru", "Ru", "Ru", "Ru", "Ru", "Al", "Al", "Al", "Al", "Al", "Al", "Ru", "Ru", "Ru", "Ru", "Ru", "Ru"], "positions_angstrom": [[-11.624, 0.0, 5.5], [-13.077, 2.517, 5.5], [-8.718, 0.0, 5.5], [-10.171, 2.517, 5.5], [-5.812, 0.0, 5.5], [-7.265, 2.517, 5.5], [-2.906, 0.0, 5.5], [-4.359, 2.517, 5.5], [-14.53, 0.0, 5.5], [-1.453, 2.517, 5.5], [-11.624, 1.678, 6.826], [-13.077, 4.194, 6.826], [-8.718, 1.678, 6.826], [-10.171, 4.194, 6.826], [-5.812, 1.678, 6.826], [-7.265, 4.194, 6.826], [-2.906, 1.678, 6.826], [-4.359, 4.194, 6.826], [0.0, 1.678, 6.826], [-1.453, 4.194, 6.826], [-11.624, 0.0, 8.279], [-13.077, 2.517, 8.279], [-8.718, 0.0, 8.279], [-10.171, 2.517, 8.279], [-5.812, 0.0, 8.279], [-7.265, 2.517, 8.279], [-2.906, 0.0, 8.279], [-4.359, 2.517, 8.279], [0.0, 0.0, 8.279], [-1.453, 2.517, 8.279], [-11.639, 1.682, 9.68], [-13.076, 4.187, 9.689], [-8.731, 1.66, 9.646], [-10.176, 4.216, 9.667], [-5.796, 1.682, 9.663], [-7.252, 4.215, 9.66], [-2.903, 1.69, 9.662], [-4.366, 4.196, 9.684], [0.015, 1.671, 9.686], [-1.456, 4.17, 9.649], [-11.639, 5.048, 11.164], [-13.069, 2.516, 11.174], [-8.721, 5.028, 11.148], [-10.166, 2.528, 11.088], [-5.796, 5.051, 11.152], [-7.291, 2.512, 11.077], [-2.902, 5.049, 11.105], [-4.369, 2.559, 11.149], [-14.553, 4.996, 11.092], [-1.429, 2.488, 11.139], [-11.499, 1.793, 12.429], [-13.194, 4.276, 12.46], [-8.782, 1.671, 12.438], [-10.188, 4.148, 12.35], [-5.923, 1.787, 12.344], [-7.222, 4.115, 12.343], [-2.894, 1.633, 12.31], [-4.294, 4.335, 12.52], [-14.472, 1.496, 12.455], [-1.53, 4.14, 12.445], [-12.483, 3.596, 14.168], [-10.147, 5.304, 14.057], [-15.025, 7.23, 14.192], [-19.889, 3.582, 14.088], [-17.347, 5.457, 14.024], [-22.154, 7.099, 14.053], [-12.636, 6.146, 13.841], [-10.109, 2.73, 13.856], [-14.854, 4.714, 13.894], [-19.802, 6.064, 13.955], [-17.384, 2.977, 13.756], [-22.274, 4.584, 14.087], [-13.751, 5.406, 16.234], [-11.342, 7.034, 16.148], [-16.18, 3.739, 16.165], [-21.002, 5.374, 16.192], [-18.598, 7.046, 16.148], [-23.46, 3.691, 16.192], [-11.332, 4.532, 16.118], [-23.465, 6.228, 16.151], [-13.756, 2.886, 16.145], [-18.57, 4.515, 16.115], [-16.192, 6.249, 16.106], [-21.024, 2.847, 16.14], [-12.545, 3.702, 18.28], [-10.123, 5.38, 18.28], [-14.967, 7.058, 18.28], [-19.81, 3.702, 18.28], [-17.388, 5.38, 18.28], [-22.232, 7.058, 18.28], [-12.545, 6.219, 18.28], [-10.123, 2.863, 18.28], [-14.966, 4.541, 18.28], [-19.81, 6.219, 18.28], [-17.388, 2.863, 18.28], [-22.231, 4.541, 18.28], [-13.756, 5.38, 20.385], [-11.334, 7.058, 20.385], [-16.177, 3.702, 20.385], [-21.021, 5.38, 20.385], [-18.599, 7.058, 20.385], [-23.442, 3.702, 20.385], [-11.334, 4.541, 20.385], [-23.442, 6.219, 20.385], [-13.756, 2.863, 20.385], [-18.599, 4.541, 20.385], [-16.177, 6.219, 20.385], [-21.021, 2.863, 20.385]]}, "structure_relaxed_by_DFT": {"cell_angstrom": [[0.0, 5.033, 0.0], [-14.53, 0.0, 0.0], [0.0, 0.0, 25.885]], "elements": ["Mo", "Mo", "Mo", "Mo", "Mo", "Mo", "Mo", "Mo", "Mo", "Mo", "C", "C", "C", "C", "C", "C", "C", "C", "C", "C", "Mo", "Mo", "Mo", "Mo", "Mo", "Mo", "Mo", "Mo", "Mo", "Mo", "C", "C", "C", "C", "C", "C", "C", "C", "C", "C", "Mo", "Mo", "Mo", "Mo", "Mo", "Mo", "Mo", "Mo", "Mo", "Mo", "C", "C", "C", "C", "C", "C", "C", "C", "C", "C", "Al", "Al", "Al", "Al", "Al", "Al", "Ru", "Ru", "Ru", "Ru", "Ru", "Ru", "Al", "Al", "Al", "Al", "Al", "Al", "Ru", "Ru", "Ru", "Ru", "Ru", "Ru", "Al", "Al", "Al", "Al", "Al", "Al", "Ru", "Ru", "Ru", "Ru", "Ru", "Ru", "Al", "Al", "Al", "Al", "Al", "Al", "Ru", "Ru", "Ru", "Ru", "Ru", "Ru"], "positions_angstrom": [[-11.624, 0.0, 5.5], [-13.077, 2.517, 5.5], [-8.718, 0.0, 5.5], [-10.171, 2.517, 5.5], [-5.812, 0.0, 5.5], [-7.265, 2.517, 5.5], [-2.906, 0.0, 5.5], [-4.359, 2.517, 5.5], [-14.53, 0.0, 5.5], [-1.453, 2.517, 5.5], [-11.624, 1.678, 6.826], [-13.077, 4.194, 6.826], [-8.718, 1.678, 6.826], [-10.171, 4.194, 6.826], [-5.812, 1.678, 6.826], [-7.265, 4.194, 6.826], [-2.906, 1.678, 6.826], [-4.359, 4.194, 6.826], [0.0, 1.678, 6.826], [-1.453, 4.194, 6.826], [-11.624, 0.0, 8.279], [-13.077, 2.517, 8.279], [-8.718, 0.0, 8.279], [-10.171, 2.517, 8.279], [-5.812, 0.0, 8.279], [-7.265, 2.517, 8.279], [-2.906, 0.0, 8.279], [-4.359, 2.517, 8.279], [0.0, 0.0, 8.279], [-1.453, 2.517, 8.279], [-11.633, 1.678, 9.657], [-13.078, 4.192, 9.655], [-8.73, 1.672, 9.625], [-10.17, 4.213, 9.652], [-5.791, 1.686, 9.64], [-7.251, 4.214, 9.644], [-2.909, 1.684, 9.655], [-4.354, 4.192, 9.653], [0.006, 1.664, 9.662], [-1.466, 4.174, 9.638], [-11.644, 5.047, 11.147], [-13.082, 2.502, 11.157], [-8.717, 5.048, 11.15], [-10.152, 2.552, 11.078], [-5.785, 5.06, 11.126], [-7.301, 2.526, 11.05], [-2.906, 5.017, 11.089], [-4.357, 2.534, 11.148], [-14.536, 4.987, 11.076], [-1.441, 2.466, 11.13], [-11.502, 1.77, 12.371], [-13.166, 4.238, 12.402], [-8.781, 1.726, 12.391], [-10.174, 4.164, 12.34], [-5.964, 1.777, 12.29], [-7.231, 4.14, 12.287], [-2.908, 1.597, 12.315], [-4.342, 4.312, 12.456], [-14.451, 1.485, 12.404], [-1.516, 4.129, 12.429], [-12.395, 3.639, 14.12], [-10.052, 5.305, 14.019], [-14.915, 7.22, 14.161], [-19.759, 3.564, 14.108], [-17.212, 5.478, 14.024], [-22.063, 7.046, 13.958], [-12.52, 6.204, 13.842], [-10.035, 2.736, 13.848], [-14.779, 4.691, 13.861], [-19.686, 6.042, 13.836], [-17.25, 3.002, 13.713], [-22.169, 4.523, 14.084], [-13.665, 5.419, 16.199], [-11.26, 7.048, 16.125], [-16.085, 3.747, 16.146], [-20.89, 5.374, 16.155], [-18.523, 7.052, 16.138], [-23.401, 3.688, 16.17], [-11.253, 4.542, 16.082], [-23.361, 6.228, 16.062], [-13.676, 2.902, 16.106], [-18.475, 4.532, 16.051], [-16.097, 6.263, 16.085], [-20.959, 2.841, 16.088], [-12.461, 3.709, 18.232], [-10.039, 5.386, 18.232], [-14.883, 7.064, 18.232], [-19.726, 3.709, 18.232], [-17.304, 5.386, 18.232], [-22.148, 7.064, 18.232], [-12.461, 6.225, 18.233], [-10.039, 2.87, 18.233], [-14.883, 4.548, 18.233], [-19.726, 6.225, 18.233], [-17.304, 2.87, 18.233], [-22.148, 4.548, 18.233], [-13.672, 5.386, 20.338], [-11.25, 7.064, 20.338], [-16.093, 3.709, 20.338], [-20.937, 5.386, 20.338], [-18.515, 7.064, 20.338], [-23.358, 3.709, 20.338], [-11.25, 4.548, 20.338], [-23.358, 6.225, 20.338], [-13.672, 2.87, 20.338], [-18.515, 4.548, 20.338], [-16.093, 6.225, 20.338], [-20.937, 2.87, 20.338]]}, "work_of_adhesion_is_capped": "The calculated work to part is larger than the metal's own work of cohesion, so the work of adhesion is the latter. The work to part is the interface's, and a margin of under about 0.1 J/m² doesn't settle which would break first.", "notes_on_the_results": {"warnings": ["The ceramic's top, from which the height is taken, is at its highest C, and 0.23 Å above the bare face's. Of the atoms in its outer 1 Å, 7 of 10 C have risen by 0.11 to 0.23 Å. The rest have kept their heights within 0.1 Å."]}, "run_times": ["search of a film's placings with PET-MAD (108 atoms): 105 s on 16 vCPUs (AMD EPYC).", "r²SCAN+rVV10 relaxation of a slab, 5 runs (48 to 108 atoms): 56 to 423 s each on 16 vCPUs (AMD EPYC, Intel Xeon)."]}